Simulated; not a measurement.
{"formula": "InZrF5", "space_group": "P2_1/c", "property": "electric field gradients and quadrupole couplings", "method": {"name": "r²SCAN", "program": "dft", "known_error": "In our tests on 74 crystals, 83 quadrupole couplings of various elements lay typically 10% from the measured ones, and within 25% four times in five, though small ones can be far off."}, "notes": ["The gradients are for atoms at rest. Vzz is the tensor's principal value of largest size. A coupling is the size of eQVzz/h, for the isotope's tabulated quadrupole moment Q (Stone, IAEA, INDC(NDS)-0833, 2021). A site's number counts its element's sites in the structure's order.", "Spin–orbit coupling is left out, which can move the gradients at and beside In. In our tests it moved some heavy elements' by next to nothing, and Bi's in Bi₂Se₃ by over half.", "The remaining notes are on the crystal's structure and ground state.", "The gap of a halide in r²SCAN is typically 25 to 35% too narrow, by our tests."], "caution": "Some of these results are doubtful; see the notes after them.", "values": {"sites": {"In": {"Vzz_1e21_V_per_m2": -1.83, "asymmetry": 0.18, "Vzz_axis": "at 50° to its shortest bond (to F)", "isotope": "115In", "quadrupole_coupling_size_MHz": 34.2, "highest_NQR_line_MHz": 5.68}, "Zr": {"Vzz_1e21_V_per_m2": -6.32, "asymmetry": 0.46, "isotope": "91Zr", "quadrupole_coupling_size_MHz": 26.9, "highest_NQR_line_MHz": 7.77}, "F1": {"Vzz_1e21_V_per_m2": 4.82, "asymmetry": 0.34}, "F2": {"Vzz_1e21_V_per_m2": -4.96, "asymmetry": 0.84}, "F3": {"Vzz_1e21_V_per_m2": -5.3, "asymmetry": 0.99}, "F4": {"Vzz_1e21_V_per_m2": 9.57, "asymmetry": 0.4}, "F5": {"Vzz_1e21_V_per_m2": 9.44, "asymmetry": 0.39}}}, "structure": {"cell": {"a": 7.361, "b": 7.972, "c": 7.894, "beta": 113.61}, "sites": [["In", "4e", 0.0185, 0.0951, 0.3006], ["Zr", "4e", 0.4871, 0.663, 0.662], ["F", "4e", 0.195, 0.7104, 0.5963], ["F", "4e", 0.226, 0.2178, 0.6793], ["F", "4e", 0.324, 0.0086, 0.9395], ["F", "4e", 0.477, 0.7128, 0.929], ["F", "4e", 0.485, 0.5627, 0.2051]], "relaxed_in": "r²SCAN", "starting_structure": "a guess, made by putting other elements into another crystal's structure, and relaxing or resizing it with learned potentials"}, "ground_state": {"method": "r²SCAN", "program": "dft", "energy_above_hull_meV_per_atom": 6, "magnetic_order": "none"}, "notes_on_the_results": {"notes": ["By Löwdin's projections, In's p orbital along the axis of Vzz holds 0.21 electrons, and the two across it 0.19 each on average. These counts move charge from anions to cations, so they compare only between sites with like neighbours, and to about 0.03 electron. In our tests an imbalance of under 0.2 electron followed the gradient poorly.", "Where the asymmetry is near 1, Vzz's sign and axis say little."]}, "run_times": {"this_property": ["r²SCAN single point with electric field gradients (28 atoms, 90 k-points): 14 s on 16 vCPUs (AMD EPYC).", "r²SCAN single point (28 atoms, 90 k-points): 20 s on 16 vCPUs (AMD EPYC).", "Together these used 9.1 vCPU-minutes."]}}